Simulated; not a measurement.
{"formula": "Ba3Pt2O9", "space_group": "R-3c", "property": "magnetic moments under pressure", "method": {"name": "r²SCAN, from cells of slightly less and more volume with the shape and atoms relaxed, at 0 K", "program": "dft", "known_error": "In our tests of r²SCAN on three strongly magnetic metals, the net moment's fall with pressure was within 12% of the measured one in two of them, but three times too small in YFe₂, and in 29 crystals whose d ln m/d ln V was 1 or more, another meta-GGA found no magnetic order in half, and typically differed by a factor of two in the rest."}, "notes": ["The values leave out spin–orbit coupling.", "The remaining notes are on the crystal's structure and ground state.", "Without a U, r²SCAN can turn an insulating oxide or halide with moments into a metal.", "The magnetic orders were compared without spin–orbit coupling, which is strong on Pt, and can change which is lowest.", "r²SCAN can give a metal moments that are too large, or that the real one lacks, and can choose the wrong order."], "caution": "The crystal's structure or ground state is in some doubt; see the notes after the results.", "values": {"log_moment_slope_with_log_volume": 0.0, "hydrostatic_bulk_modulus_GPa": 84.3}, "structure": {"cell": {"a": 10.061, "c": 13.856}, "sites": [["Ba", "18e", 0.3379, 0, 0.25], ["Pt", "12c", 0, 0, 0.1506], ["O", "18e", 0.8494, 0, 0.25], ["O", "36f", 0.0019, 0.1648, 0.4173]], "relaxed_in": "r²SCAN", "starting_structure": "a calculated one from the Alexandria database"}, "ground_state": {"method": "r²SCAN", "program": "dft", "energy_above_hull_meV_per_atom": 68, "magnetic_order": "ferromagnetic"}, "notes_on_the_results": {"notes": ["With 2% less and more volume (steps of 0.02 in ln V), and the shape and atoms relaxed, in the same magnetic order, the pressure changes by +1.79 and −1.58 GPa, which is a bulk modulus of 84.3 GPa. Each 1% of volume changes a by 0.28% and c by 0.43%.", "The integral of the spin density's size, which is 0.30 μB per atom, changes by 0.00% when squeezed and by −0.01% when stretched, so d ln m/d ln V is 0.00. The net moment doesn't change.", "The remaining notes are on the crystal's structure and ground state.", "Spin–orbit coupling takes the ground state's density of states at the Fermi level from 0.29 to 0.46 per eV per atom.", "By the formula's charges, its Pt has four 5d electrons, and in an octahedron spin–orbit coupling usually leaves such an ion with no moment (J = 0). So the real crystal may well have no moments on Pt, and no order of them. In our tests K₂OsBr₆ and Ba₂YIrO₆ kept their moments even with the coupling, though both are really non-magnetic (Warzanowski et al., doi:10.1103/PhysRevB.108.125120, 2023; and Hammerath et al., arXiv:1707.06027, 2017)."]}, "run_times": {"this_property": ["r²SCAN relaxation in a fixed cell, 5 runs (28 atoms, 256 k-points, spin-polarised): from 34 s (1 step) to 79 s (5 steps) on 16 vCPUs (AMD EPYC), summing to 4.8 min."]}}